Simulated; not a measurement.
{"formula": "CuAgAu2", "space_group": "P4/mmm", "property": "orbital make-up of the electronic states", "method": {"name": "r²SCAN, with Löwdin's projections of the states", "program": "our DFT code", "known_error": "In our tests on 61 crystals, our DFT code and VASP agreed within 0.05 eV on a centre and 1 point on a share nine times in ten, but another choice of orbitals often changes a share by 10 to 60% of itself, and typically moves a centre by 0.1 eV, or by 0.3 for an early metal's d and 0.7 for a metal's p."}, "notes": ["Our DFT code projects the states on free atoms' orbitals, made orthogonal by Löwdin's method, and our own script averages over energy, so counts and shares are approximate.", "A shell's centre is the mean energy of the middle 80% of its filled states, over all its element's atoms, and its marks are the means around their 10% and 90% points. Its count includes its share of the bonds, so a formally empty shell has one too.", "Energies are from the Fermi level, and states are counted down to −12 eV. A shell may have gaps between its marks, so its centre is a mean and needn't be a level. Weight in a distant band can pull a mark far out, and the centre too.", "Densities of states are of both spins, and are converged to about 5%, except beside narrow peaks and in dips. Those at the Fermi level are averaged over about 0.1 eV, so beside a steep edge they take in its tail.", "These states are calculated without spin–orbit coupling, which would split Au 5d."], "caution": "Some of these results are doubtful; see the notes after them.", "structure": {"cell": {"a": 4.02, "c": 3.964}, "sites": [["Cu", "1a", 0, 0, 0], ["Ag", "1c", 0.5, 0.5, 0], ["Au", "2e", 0, 0.5, 0.5]], "relaxed_in": "r²SCAN", "starting_structure": "a calculated one from the Alexandria database"}, "values": {"filled_shells": {"Cu 3d": {"electrons_per_atom": 9.8, "centre_eV": -2.34, "lower_mark_eV": -4.0, "upper_mark_eV": -1.8}, "Ag 4d": {"electrons_per_atom": 9.9, "centre_eV": -4.87, "lower_mark_eV": -6.5, "upper_mark_eV": -2.9}, "Au 5d": {"electrons_per_atom": 9.8, "centre_eV": -4.64, "lower_mark_eV": -6.5, "upper_mark_eV": -2.5}}, "states_at_the_fermi_level_per_eV_per_atom": 0.27, "mean_states_per_eV_per_atom_in_ranges_from_the_fermi_level": {"−1.5 to 0 eV": 0.27, "−0.3 to 0 eV": 0.23, "0 to 0.3 eV": 0.27, "0 to 1.5 eV": 0.26}, "shares_at_the_fermi_level_percent": {"Au 5d": 16, "Cu 3d": 8, "Ag 4d": 4, "the rest": 72}, "states_at_the_fermi_level_per_eV_per_atom_of_its_element": {"Cu 3d": 0.081, "Ag 4d": 0.046, "Au 5d": 0.087}}, "ground_state": {"method": "r²SCAN", "program": "our DFT code", "energy_above_hull_meV_per_atom": 45, "magnetic_order": "none"}, "notes_on_the_results": {"notes": ["Within 1.5 eV of the Fermi level the density of states, per eV and atom and averaged over about 0.1 eV, is highest (0.35) at the lower end of that range. Within 1.5 eV of the Fermi level it is lowest (0.20) at −0.40 eV.", "The rest of the states lies in shells that aren't named, such as most elements' outer s, or in no orbital, as between the atoms. At the Fermi level it is so large that the named shells are a poor description. Most metals' empty p shells aren't projected on, so their neighbours' counts and shares take in part of that weight.", "The remaining notes are on the crystal's structure and ground state.", "The crystal lies 45 meV per atom above another structure of this formula, one from Alexandria in space group P4/mmm too but with its atoms arranged differently."]}, "run_times": {"this_property": ["Our DFT code, r²SCAN single point with density of states (4 atoms, 9×9×9 k-mesh, 4,352-point k-mesh for the density of states): 26 s on 4 vCPUs (Intel Xeon)."]}}